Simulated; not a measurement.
{"material": "amorphous SiO₂/largely crystalline HfO₂ with an oxide layer of 50% Ba and 50% Li", "family": "dipole layers between amorphous silica and largely crystalline hafnia", "design": {"dopant": "Li", "codopant": "Ba", "share": 50}, "added_cations_1e14_per_cm2": {"Ba": 3.63, "Li": 3.63}, "method": "Learned potentials made this structure. NEP89 quenched the two films, and PET-MAD relaxed them, and then, with every mass set to 25 u, melted the middle of the stack at 5000 K, held it at 3200 K for 4.5 ps, cooled it to 1400 K in 9 ps and then to 100 K, and relaxed it. r²SCAN at 500 eV (PAW, Γ point, dipole correction) then relaxed it for up to 12 steps, towards 0.12 eV/Å. Atoms tagged 0 stayed where the potentials put them, and those tagged 2 moved as one body. The undoped stacks' and crystalline oxides' values were calculated beforehand in the DFT code, with the same PAW files. A threshold shift is the vacuum step of a blank, which is the same stack with a layer of HfO₂, less this stack's.", "check_against_measurements": "This method missed its check: for six elements, differences between mean shifts were 0.32 V off, where 0.25 was allowed and predicting no change gives 0.44. That supports a large change's direction, and not its size. The other quantities are unchecked. No measured shift was compared for Ba. No measured shift was compared for Li.", "limits": "There is no silicon channel, gate metal or fixed charge, and the layer was put at the interface by hand. The potentials have no explicit long-range electrostatics. PET-MAD's energies favour large dipoles more than r²SCAN's do, so it probably exaggerates differences between layers. The slab's free faces can set its gap. The melt's height is fixed by an assumed volume for each oxide, which the added thickness mostly repeats.", "note": "This is one small glass. Its step scatters from glass to glass by 0.6 to 1.2 V, depending on the layer, so only the mean of many is a prediction. A state's shares are as the DFT code divides it among the atoms, and another division would give other shares.", "zero_of_the_shifts": "The blank only adds HfO₂ to HfO₂, which should shift nothing, yet its vacuum step lies 0.26 ± 0.05 V from that of the stack with no layer, for an unknown cause. So the zero of these shifts is unsure by about that much, and those from the blank were mostly more negative than the measured ones.", "threshold_shift_of_all_cells_V": {"mean": -1.158, "standard_error": 0.077, "cells": 126, "mean_from_the_stack_with_no_layer": -0.893}, "r2SCAN": {"vacuum_step_hafnia_less_silica_eV": -0.647, "slab_gap_eV": 4.222, "highest_filled_state_shares": {"O": 0.94, "Si": 0.0, "Hf": 0.05, "Li": 0.0, "Ba": 0.01}, "lowest_empty_state_shares": {"O": 0.39, "Si": 0.0, "Hf": 0.6, "Li": 0.0, "Ba": 0.01}, "threshold_shift_V": -1.013, "largest_force_left_eV_per_angstrom": 0.118, "dopants": {"Ba": {"effective_coordination_number": 6.25, "oxygen_bond_angstrom": 2.76, "share_of_its_oxygens_on_Si": 0.62, "share_of_its_oxygens_on_Hf": 0.58}, "Li": {"effective_coordination_number": 2.87, "oxygen_bond_angstrom": 1.92, "share_of_its_oxygens_on_Si": 0.5, "share_of_its_oxygens_on_Hf": 0.67}}, "Si_O_Si_bridges": 41, "oxygens_on_one_Si": 14, "O_O_bonds": 0}, "structure_from_the_learned_potentials": {"cell_angstrom": [10.5, 10.5, 29.0], "elements": "O O O O O O Si O O O O Si O Si O O O O O O Si Si O O O Si O O Si Si O O Si O O O Si Si O O O Si O Si O Si O O O O O Si Si Si O O Si Si O Si O Si O Si O O O Si O O O Si O Hf Hf O O Hf O Hf Hf O O Hf O O Hf O O O O O Hf Hf Hf O O O O O O Hf O Hf O O O Hf O Hf O Hf Hf Hf O O Hf O O O O O O Hf O O O O O O O O Hf O O O Hf Hf O O Hf Hf O O Li O Li Li O Ba Ba Li Ba O O O O Ba", "tags": "01110010100100101010101110010100001011001011010001100111001001001101110112221122112222222111111122212222122211122111112121111222112112212122211111111111111111", "positions_angstrom": [[5.513, 0.102, 5.787], [9.436, 0.619, 9.947], [7.628, 7.268, 12.991], [6.316, 7.443, 10.744], [1.048, 9.253, 6.55], [4.401, 6.578, 8.675], [4.349, 3.634, 9.931], [0.268, 1.223, 5.746], [3.94, 3.359, 13.418], [9.171, 1.807, 7.732], [7.974, 6.078, 5.618], [3.585, 2.326, 12.281], [6.774, 4.021, 6.596], [9.333, 6.546, 8.359], [8.192, 1.573, 12.028], [2.059, 8.61, 8.864], [8.212, 9.345, 11.496], [5.366, 3.629, 8.677], [9.509, 6.458, 9.964], [2.837, 3.448, 9.237], [5.09, 7.694, 9.661], [8.251, 4.642, 6.396], [4.69, 4.892, 10.85], [5.849, 9.24, 12.767], [0.927, 6.954, 14.58], [6.03, 10.327, 8.801], [4.247, 4.987, 6.633], [6.664, 0.369, 10.182], [10.263, 1.562, 8.884], [2.28, 8.584, 10.446], [8.074, 7.434, 7.804], [4.642, 2.486, 6.378], [9.298, 1.867, 6.112], [9.106, 3.44, 5.674], [2.035, 2.758, 11.704], [2.879, 0.58, 6.286], [8.187, 2.186, 13.602], [0.277, 6.229, 11.002], [4.71, 0.629, 8.26], [7.489, 8.835, 5.691], [3.45, 0.809, 12.904], [4.408, 0.924, 6.67], [1.271, 7.493, 11.107], [2.197, 10.251, 12.801], [7.22, 0.104, 7.747], [2.118, 8.016, 14.808], [5.75, 8.758, 8.564], [9.016, 5.047, 7.785], [2.831, 7.26, 6.73], [10.055, 5.812, 12.348], [1.975, 9.976, 11.198], [1.318, 0.357, 6.666], [1.547, 7.996, 7.456], [1.6, 3.486, 10.291], [2.587, 8.771, 13.403], [1.284, 5.046, 10.564], [7.268, 7.373, 6.371], [4.265, 6.544, 7.053], [6.128, 7.555, 15.276], [5.257, 3.793, 7.065], [1.049, 0.831, 8.203], [7.096, 6.578, 14.415], [5.643, 7.14, 6.411], [7.098, 10.354, 6.135], [4.51, 2.328, 10.933], [3.854, 8.172, 10.631], [0.276, 7.023, 7.739], [8.148, 0.377, 10.922], [3.416, 7.248, 15.366], [0.248, 2.874, 9.676], [8.124, 0.929, 5.474], [6.948, 8.416, 12.025], [1.684, 9.292, 15.707], [0.386, 1.844, 23.096], [0.386, 7.099, 23.094], [5.639, 2.997, 23.517], [9.147, 8.882, 15.752], [4.254, 1.026, 19.241], [9.14, 8.249, 23.519], [9.137, 9.684, 21.99], [1.751, 9.731, 17.724], [9.175, 6.955, 19.238], [2.131, 8.246, 23.52], [7.386, 7.1, 23.099], [7.386, 0.595, 21.509], [3.885, 0.595, 21.507], [2.136, 4.433, 21.997], [5.636, 8.248, 23.526], [9.136, 5.806, 23.467], [2.5, 0.999, 18.341], [8.489, 6.198, 15.253], [2.415, 6.669, 19.273], [10.284, 10.383, 15.28], [9.232, 7.366, 17.062], [4.92, 7.137, 16.861], [5.753, 4.538, 19.894], [7.39, 3.321, 21.702], [3.886, 5.846, 21.512], [0.389, 5.838, 21.514], [1.109, 4.189, 14.724], [0.388, 3.312, 21.705], [3.886, 7.097, 23.098], [5.633, 0.557, 23.464], [2.135, 9.682, 21.989], [5.893, 1.879, 20.134], [0.386, 8.562, 21.696], [2.139, 5.804, 23.468], [5.638, 4.437, 21.993], [0.316, 8.393, 17.966], [3.754, 8.078, 19.623], [8.945, 1.139, 14.575], [5.636, 9.685, 21.995], [9.14, 4.435, 21.996], [6.372, 3.007, 18.509], [3.785, 8.695, 17.656], [9.38, 4.47, 19.865], [7.247, 0.328, 19.439], [5.409, 9.678, 19.869], [2.134, 2.994, 23.525], [5.758, 0.875, 17.832], [3.886, 3.32, 21.708], [7.234, 7.39, 17.662], [1.946, 4.275, 19.775], [3.805, 4.919, 19.093], [5.194, 6.768, 19.002], [9.135, 0.554, 23.463], [3.887, 8.568, 21.71], [0.386, 0.588, 21.511], [8.075, 1.905, 18.616], [4.273, 3.02, 18.457], [7.385, 5.847, 21.515], [8.952, 9.912, 19.877], [10.134, 5.279, 14.269], [9.136, 2.996, 23.522], [5.634, 5.806, 23.467], [3.952, 5.42, 17.16], [7.386, 1.851, 23.092], [0.36, 5.721, 19.27], [7.385, 8.568, 21.708], [2.135, 0.552, 23.461], [3.885, 1.847, 23.093], [7.29, 6.037, 19.22], [2.282, 9.446, 19.842], [7.26, 4.67, 17.841], [5.561, 3.633, 14.283], [0.306, 0.54, 17.016], [1.888, 5.336, 16.165], [10.136, 8.567, 19.644], [0.09, 5.73, 17.273], [3.681, 5.893, 12.93], [7.345, 4.821, 11.509], [1.183, 2.612, 13.722], [0.105, 2.071, 19.21], [6.662, 2.236, 14.07], [0.96, 0.415, 13.59], [6.227, 5.326, 13.878], [8.94, 3.642, 13.547], [5.851, 10.461, 14.897]]}, "structure_after_r2SCAN": {"cell_angstrom": [10.5, 10.5, 29.0], "elements": "O O O O O O Si O O O O Si O Si O O O O O O Si Si O O O Si O O Si Si O O Si O O O Si Si O O O Si O Si O Si O O O O O Si Si Si O O Si Si O Si O Si O Si O O O Si O O O Si O Hf Hf O O Hf O Hf Hf O O Hf O O Hf O O O O O Hf Hf Hf O O O O O O Hf O Hf O O O Hf O Hf O Hf Hf Hf O O Hf O O O O O O Hf O O O O O O O O Hf O O O Hf Hf O O Hf Hf O O Li O Li Li O Ba Ba Li Ba O O O O Ba", "tags": "01110010100100101010101110010100001011001011010001100111001001001101110112221122112222222111111122212222122211122111112121111222112112212122211111111111111111", "positions_angstrom": [[5.513, 0.102, 5.787], [9.432, 0.627, 9.946], [7.563, 7.277, 12.952], [6.287, 7.447, 10.722], [1.048, 9.253, 6.55], [4.401, 6.578, 8.675], [4.342, 3.613, 9.935], [0.268, 1.223, 5.746], [3.787, 3.478, 13.364], [9.171, 1.807, 7.732], [7.974, 6.078, 5.618], [3.46, 2.37, 12.293], [6.774, 4.021, 6.596], [9.333, 6.546, 8.359], [8.126, 1.626, 11.954], [2.059, 8.61, 8.864], [8.182, 9.362, 11.492], [5.366, 3.629, 8.677], [9.482, 6.466, 9.962], [2.837, 3.448, 9.237], [5.065, 7.702, 9.655], [8.251, 4.642, 6.396], [4.733, 4.888, 10.796], [5.787, 9.24, 12.72], [0.613, 6.976, 14.342], [6.03, 10.327, 8.801], [4.247, 4.987, 6.633], [6.65, 0.395, 10.166], [10.263, 1.562, 8.884], [2.234, 8.567, 10.453], [8.074, 7.434, 7.804], [4.642, 2.486, 6.378], [9.298, 1.867, 6.112], [9.106, 3.44, 5.674], [1.927, 2.762, 11.658], [2.879, 0.58, 6.286], [8.031, 2.155, 13.551], [0.233, 6.198, 11.023], [4.71, 0.629, 8.26], [7.489, 8.835, 5.691], [3.262, 0.872, 12.938], [4.408, 0.924, 6.67], [1.203, 7.494, 11.124], [2.078, 10.254, 12.771], [7.22, 0.104, 7.747], [1.876, 7.912, 14.654], [5.75, 8.758, 8.564], [9.016, 5.047, 7.785], [2.831, 7.26, 6.73], [9.986, 5.643, 12.304], [1.943, 9.982, 11.155], [1.318, 0.357, 6.666], [1.547, 7.996, 7.456], [1.573, 3.517, 10.252], [2.48, 8.756, 13.352], [1.275, 5.086, 10.481], [7.268, 7.373, 6.371], [4.265, 6.544, 7.053], [5.789, 7.322, 15.059], [5.257, 3.793, 7.065], [1.049, 0.831, 8.203], [6.925, 6.48, 14.258], [5.643, 7.14, 6.411], [7.098, 10.354, 6.135], [4.428, 2.327, 10.965], [3.811, 8.14, 10.629], [0.276, 7.023, 7.739], [8.128, 0.388, 10.904], [3.076, 7.008, 15.229], [0.222, 2.912, 9.616], [8.124, 0.929, 5.474], [6.903, 8.428, 11.992], [1.389, 9.145, 15.574], [-0.085, 1.636, 22.873], [-0.084, 6.89, 22.871], [5.168, 2.789, 23.295], [8.638, 8.847, 15.621], [3.835, 0.856, 19.052], [8.67, 8.04, 23.296], [8.667, 9.476, 21.767], [1.376, 9.555, 17.578], [8.764, 6.807, 19.036], [1.661, 8.038, 23.297], [6.915, 6.892, 22.876], [6.915, 0.386, 21.287], [3.415, 0.386, 21.285], [1.666, 4.225, 21.774], [5.166, 8.04, 23.304], [8.666, 5.598, 23.245], [2.033, 0.814, 18.281], [8.238, 6.107, 15.166], [1.99, 6.434, 18.981], [10.002, 10.177, 15.106], [8.798, 7.274, 16.911], [4.641, 6.98, 16.733], [5.324, 4.326, 19.671], [6.919, 3.112, 21.48], [3.416, 5.638, 21.289], [-0.081, 5.629, 21.292], [0.99, 4.097, 14.68], [-0.083, 3.103, 21.482], [3.415, 6.888, 22.876], [5.163, 0.348, 23.241], [1.665, 9.473, 21.766], [5.467, 1.702, 19.906], [-0.084, 8.353, 21.473], [1.668, 5.596, 23.246], [5.167, 4.229, 21.77], [-0.101, 8.262, 17.751], [3.314, 7.854, 19.425], [8.7, 0.994, 14.466], [5.165, 9.477, 21.772], [8.67, 4.227, 21.774], [5.936, 2.817, 18.261], [3.398, 8.503, 17.492], [8.85, 4.34, 19.624], [6.795, 0.13, 19.221], [4.953, 9.494, 19.657], [1.664, 2.785, 23.303], [5.324, 0.673, 17.605], [3.416, 3.111, 21.485], [6.766, 7.236, 17.507], [1.488, 4.076, 19.55], [3.382, 4.714, 18.885], [4.777, 6.572, 18.866], [8.665, 0.346, 23.24], [3.417, 8.36, 21.487], [-0.085, 0.379, 21.288], [7.62, 1.69, 18.354], [3.83, 2.818, 18.233], [6.915, 5.639, 21.292], [8.492, 9.704, 19.651], [10.016, 5.201, 14.314], [8.666, 2.788, 23.3], [5.164, 5.598, 23.244], [3.737, 5.213, 16.964], [6.916, 1.642, 22.869], [-0.074, 5.539, 19.011], [6.915, 8.36, 21.485], [1.664, 0.343, 23.238], [3.415, 1.638, 22.87], [6.913, 5.795, 19.041], [1.783, 9.16, 19.648], [6.809, 4.497, 17.599], [5.435, 3.603, 14.144], [-0.048, 0.374, 16.817], [2.273, 5.035, 15.718], [9.777, 8.424, 19.461], [-0.404, 5.607, 17.032], [3.829, 6.089, 12.762], [7.408, 4.723, 11.378], [0.931, 2.521, 13.642], [-0.354, 1.892, 18.97], [6.502, 2.192, 13.982], [0.755, 0.325, 13.486], [6.196, 5.216, 13.59], [8.838, 3.567, 13.584], [6.136, 10.306, 14.982]]}, "run_times": ["melt and quench of 2 cells with the learned potential PET-MAD, 64 runs (158 atoms): 1,966 to 4,964 s each on 4 vCPUs (AMD EPYC, Intel Xeon).", "r²SCAN relaxation, 126 runs (158 atoms): 101 to 1,729 s each on 16 vCPUs (AMD EPYC, Intel Xeon).", "HSE06 single point, 4 runs (158 atoms): 410 to 620 s each on 16 vCPUs (AMD EPYC)."]}